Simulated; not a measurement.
{"formula": "GaF3", "space_group": "R-3c", "property": "the cohesive energy, and the share of it that comes from correlation", "method": {"name": "AFQMC on cohesion, starting from the crystal as relaxed in r²SCAN", "program": "Our DFT code; VASP 6.6.1", "as_run": ["Our DFT code calculated the energy by auxiliary-field quantum Monte Carlo (AFQMC) for the structure that r²SCAN relaxed, in a supercell of 8 atoms at one k-point, with a basis made from PBEsol's orbitals. VASP carried it to the infinite crystal by the random-phase approximation (RPA) on Hartree–Fock orbitals."], "by_quantity": ["cohesive energy: AFQMC"], "in_general": "Auxiliary-field quantum Monte Carlo (AFQMC), without a constraint, in a supercell of up to 168 electrons, carried to the infinite crystal by Hartree–Fock and the random-phase approximation (RPA). It leaves out vibrations and spin–orbit coupling. Our DFT code does the random walk, with harder atomic datasets than a ground state's, at their own cutoff. VASP gives Hartree–Fock and the RPA. Our own scripts choose the supercells, extrapolate in the basis and the k-mesh, and add the parts.", "caveats": ["The error is judged from tests against measurements, the walk's noise and the supercell's shape."]}, "notes": ["Our DFT code calculated the energy by auxiliary-field quantum Monte Carlo (AFQMC) for the structure that r²SCAN relaxed, in a supercell of 8 atoms at one k-point, with a basis made from PBEsol's orbitals. VASP carried it to the infinite crystal by the random-phase approximation (RPA) on Hartree–Fock orbitals.", "All of these leave out spin–orbit coupling, which lowers a free atom of Ga. That would make a measured cohesive energy lower by up to 0.02 eV per atom, which the error doesn't include.", "The error is judged from tests against measurements, the walk's noise and the supercell's shape. Much of it cancels between two forms of one formula, whose corrections have differed by about 0.02 eV per atom in our runs. The walk had 221 orbitals, and was carried to a complete basis by walking with more for each electron in the same cell. The last part of that way is by a rule that we fitted on smaller crystals and free atoms. It adds 0.51 eV per atom to the crystal's energy, which the free atoms' calculated part largely cancels."], "caution": "Some of these results are doubtful; see the notes after them.", "values": {"cohesive_energy_by_AFQMC_in_eV_per_atom": 4.26, "correction_by_AFQMC_to_the_cohesive_energy_in_eV_per_atom": -0.01, "share_of_the_cohesive_energy_that_comes_from_correlation_in_%": 29}, "structure": {"cell": {"a": 4.937, "c": 13.103}, "sites": [["Ga", "6b", 0, 0, 0], ["F", "18e", 0.3807, 0, 0.25]], "relaxed_in": "r²SCAN", "starting_structure": "a measured one from the Crystallography Open Database"}, "notes_on_the_results": {"notes": ["Cohesive energy by AFQMC: 4.26 ± 0.11 eV per atom, from free atoms that are calculated in the same way, without zero-point motion.", "r²SCAN itself gives 4.27 eV per atom, so the correction by AFQMC is −0.01 ± 0.11.", "That correction is no more than its error, so it doesn't settle whether the two methods disagree.", "On the same structure, Hartree–Fock gives 3.03 eV per atom, and with the RPA's correlation on its orbitals it gives 4.00. The walk adds 0.26 to that, since the RPA overstates the free atoms' correlation more than the crystal's. So correlation gives 29 ± 2% of the cohesive energy."], "on_the_method": {"uncertainty_of_the_calculation": {"cohesive energy": "0.11 eV per atom"}}}, "run_times": {"this_calculation": ["Our DFT code, PBEsol ground state (8 atoms, 3×3×3 k-mesh): 2 s on 4 vCPUs (AMD EPYC).", "Our DFT code, free-projection AFQMC energy with its PBEsol orbitals, 2 runs (8 atoms, 1 k-point, 68 correlated electrons): 16 min (221 orbitals, statistical error of 0.7 meV per atom) and 52 min (408 orbitals, statistical error of 0.9 meV per atom) on 32 vCPUs (Intel Xeon)."]}}